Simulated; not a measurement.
{"formula": "La5Ni2Sn", "space_group": "I4/mcm", "property": "orbital make-up of the electronic states", "method": {"name": "r²SCAN, with Löwdin's projections of the states", "program": "our DFT code", "known_error": "In our tests on 61 crystals, our DFT code and VASP agreed within 0.05 eV on a centre and 1 point on a share nine times in ten, but another choice of orbitals often changes a share by 10 to 60% of itself, and typically moves a centre by 0.1 eV, or by 0.3 for an early metal's d and 0.7 for a metal's p."}, "notes": ["Our DFT code projects the states on free atoms' orbitals, made orthogonal by Löwdin's method, and our own script averages over energy, so counts and shares are approximate.", "A shell's centre is the mean energy of the middle 80% of its filled states, over all its element's atoms, and its marks are the means around their 10% and 90% points. Its count includes its share of the bonds, so a formally empty shell has one too.", "Energies are from the Fermi level, and states are counted down to −12 eV, or −17 for La 5d, Sn 5s and Sn 5p. A shell may have gaps between its marks, so its centre is a mean and needn't be a level. Weight in a distant band can pull a mark far out, and the centre too.", "Densities of states are of both spins, and are converged to about 5%, except beside narrow peaks and in dips. Those at the Fermi level are averaged over about 0.1 eV, so beside a steep edge they take in its tail.", "The rest of the states lies in shells that aren't named, such as most elements' outer s, or in no orbital, as between the atoms. Most metals' empty p shells aren't projected on, so their neighbours' counts and shares take in part of that weight.", "The d shell of La is wide enough to take in part of the neighbours' states, so its weight in the filled states and at the Fermi level can be too high.", "The f shell of La is empty in the free atom, so its count is mixed in from other states, and its weight in the filled states and at the Fermi level depends much on the projection.", "These states are calculated without spin–orbit coupling, which would split Sn 5p."], "caution": "The crystal's structure or ground state is in some doubt; see the notes after the results.", "structure": {"cell": {"a": 8.12, "c": 13.801}, "sites": [["La", "4c", 0, 0, 0], ["La", "16l", 0.1567, 0.6567, 0.1359], ["Ni", "8h", 0.3745, 0.8745, 0], ["Sn", "4a", 0, 0, 0.25]], "relaxed_in": "r²SCAN", "starting_structure": "a calculated one from the Alexandria database"}, "values": {"filled_shells": {"La 5d": {"electrons_per_atom": 2.3, "centre_eV": -1.6, "lower_mark_eV": -3.6, "upper_mark_eV": -0.3}, "La 4f": {"electrons_per_atom": 0.2, "centre_eV": -1.27, "lower_mark_eV": -2.6, "upper_mark_eV": -0.2}, "Ni 3d": {"electrons_per_atom": 8.8, "centre_eV": -1.92, "lower_mark_eV": -2.4, "upper_mark_eV": -1.4}, "Sn 5s": {"electrons_per_atom": 1.3, "centre_eV": -7.17, "lower_mark_eV": -7.4, "upper_mark_eV": -6.3}, "Sn 5p": {"electrons_per_atom": 3.0, "centre_eV": -1.79, "lower_mark_eV": -2.7, "upper_mark_eV": -0.7}}, "states_at_the_fermi_level_per_eV_per_atom": 0.87, "mean_states_per_eV_per_atom_in_ranges_from_the_fermi_level": {"−1.5 to 0 eV": 0.82, "−0.3 to 0 eV": 0.79, "0 to 0.3 eV": 1.04, "0 to 1.5 eV": 1.36}, "shares_at_the_fermi_level_percent": {"La 5d": 65, "Ni 3d": 10, "La 4f": 7, "Sn 5p": 4, "the rest": 14}, "states_at_the_fermi_level_per_eV_per_atom_of_its_element": {"La 5d": 0.91, "La 4f": 0.092, "Ni 3d": 0.34, "Sn 5s": 0.03, "Sn 5p": 0.29}}, "ground_state": {"method": "r²SCAN", "program": "our DFT code", "energy_above_hull_meV_per_atom": 30, "magnetic_order": "ferromagnetic", "kind_of_order_is_decided_in_this_method": false}, "notes_on_the_results": {"notes": ["Within 1.5 eV of the Fermi level the density of states, per eV and atom and averaged over about 0.1 eV, is highest (2.13) at the lower end of that range. Within 1.5 eV of the Fermi level it is lowest (0.23) at −1.10 eV.", "The remaining notes are on the crystal's structure and ground state.", "The magnetic order is undecided, since the lowest states are too close to rank with confidence. DFT often gives a metal weak moments that the real one lacks, so this one's may not be real."]}, "run_times": {"this_property": ["Our DFT code, r²SCAN single point with density of states (16 atoms, 5×5×5 k-mesh, 10×10×10 k-mesh for the density of states, spin-polarised): 3.2 min on 16 vCPUs (Intel Xeon)."]}}